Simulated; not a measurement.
{"formula": "Rh4Cu3", "space_group": "I4/mmm", "property": "Bader charges", "method": {"name": "r²SCAN, with Bader's analysis of the density", "program": "our DFT code", "known_error": "In our tests on over 100 crystals, our DFT code's and VASP's mean charges of an element differed by 0.01 e in the median, and by about 0.3 e at most, in perchlorates, where our DFT code's match a calculation with all the electrons."}, "notes": ["Sites are numbered by element in the order of the structure's list, and are given only where an element's atoms differ by 0.05 e or more.", "A Bader charge is not an oxidation state: in a salt it's usually smaller, and in an alloy it also counts how the atoms share the space.", "Our own script averages the atoms' charges, and gives any maximum of the density on a bond between two like atoms of a non-metal or metalloid to those atoms.", "Electrons between the atoms, as in an electride, count as an atom's unless the density has a maximum there."], "caution": "The crystal's structure or ground state is in some doubt; see the notes after the results.", "structure": {"cell": {"a": 2.687, "c": 25.002}, "sites": [["Rh", "4e", 0, 0, 0.1458], ["Rh", "4e", 0, 0, 0.4271], ["Cu", "2a", 0, 0, 0], ["Cu", "4e", 0, 0, 0.282]], "relaxed_in": "r²SCAN", "starting_structure": "a calculated one from the Alexandria database"}, "values": {"mean_charges_e": {"Rh": -0.09, "Cu": 0.12}, "charges_of_unlike_sites_e": {"Cu1": 0.17, "Cu2": 0.09}, "mean_basin_volumes_Å3": {"Rh": 14.2, "Cu": 11.1}}, "ground_state": {"method": "r²SCAN", "program": "our DFT code", "energy_above_hull_meV_per_atom": 51, "magnetic_order": "ferromagnetic", "kind_of_order_is_decided_in_this_method": false}, "notes_on_the_results": {"notes": ["The remaining notes are on the crystal's structure and ground state.", "The magnetic order is undecided, since the lowest states are too close to rank with confidence. DFT often gives a metal weak moments that the real one lacks, so this one's may not be real."]}, "run_times": {"this_property": ["Our DFT code, r²SCAN single point with Bader charges (7 atoms, 968 k-points, spin-polarised): 2.4 min on 4 vCPUs (AMD EPYC)."]}}